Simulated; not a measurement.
{"formula": "Sr2Zn3Al4Ge", "space_group": "P-4m2", "property": "electric field gradients and quadrupole couplings", "method": {"name": "r²SCAN", "program": "dft", "known_error": "In our tests on 74 crystals, 83 quadrupole couplings of various elements lay typically 10% from the measured ones, and within 25% four times in five, though small ones can be far off."}, "notes": ["The gradients are for atoms at rest. Vzz is the tensor's principal value of largest size. A coupling is the size of eQVzz/h, for the isotope's tabulated quadrupole moment Q (Stone, IAEA, INDC(NDS)-0833, 2021). A site's number counts its element's sites in the structure's order."], "caution": "Some of these results are doubtful; see the notes after them.", "values": {"sites": {"Sr": {"Vzz_1e21_V_per_m2": -2.34, "asymmetry": 0.89, "isotope": "87Sr", "quadrupole_coupling_size_MHz": 17.2, "highest_NQR_line_MHz": 2.68}, "Zn1": {"Vzz_1e21_V_per_m2": -6.4, "asymmetry": 0.0, "isotope": "67Zn", "quadrupole_coupling_size_MHz": 18.9, "highest_NQR_line_MHz": 5.67}, "Zn2": {"Vzz_1e21_V_per_m2": -1.47, "asymmetry": 0.08, "isotope": "67Zn", "quadrupole_coupling_size_MHz": 4.34, "highest_NQR_line_MHz": 1.3}, "Al1": {"Vzz_1e21_V_per_m2": -1.54, "asymmetry": 0.0, "Vzz_axis": "along c", "isotope": "27Al", "quadrupole_coupling_size_MHz": 5.47, "highest_NQR_line_MHz": 1.64}, "Al2": {"Vzz_1e21_V_per_m2": -1.68, "asymmetry": 0.0, "Vzz_axis": "along c", "isotope": "27Al", "quadrupole_coupling_size_MHz": 5.97, "highest_NQR_line_MHz": 1.79}, "Al3": {"Vzz_1e21_V_per_m2": 1.34, "asymmetry": 0.55, "Vzz_axis": "at right angles to c", "isotope": "27Al", "quadrupole_coupling_size_MHz": 4.74, "highest_NQR_line_MHz": 1.35}, "Ge": {"Vzz_1e21_V_per_m2": -7.44, "asymmetry": 0.0, "isotope": "73Ge", "quadrupole_coupling_size_MHz": 35.2, "highest_NQR_line_MHz": 5.87}}}, "structure": {"cell": {"a": 4.344, "c": 10.982}, "sites": [["Sr", "2g", 0, 0.5, 0.2469], ["Zn", "1a", 0, 0, 0], ["Zn", "2g", 0, 0.5, 0.6352], ["Al", "1c", 0.5, 0.5, 0.5], ["Al", "1d", 0, 0, 0.5], ["Al", "2g", 0, 0.5, 0.8679], ["Ge", "1b", 0.5, 0.5, 0]], "relaxed_in": "r²SCAN", "starting_structure": "a calculated one from the Alexandria database"}, "ground_state": {"method": "r²SCAN", "program": "dft", "energy_above_hull_meV_per_atom": 52, "magnetic_order": "none"}, "notes_on_the_results": {"notes": ["By Löwdin's projections, Al1's p orbital along the axis of Vzz holds 1.01 electrons, and the two across it 0.80 each on average; Al2's p orbital along the axis of Vzz holds 1.01 electrons, and the two across it 0.79 each on average; Al3's p orbital along the axis of Vzz holds 0.66 electrons, and the two across it 0.91 each on average. These counts move charge from anions to cations, so they compare only between sites with like neighbours, and to about 0.03 electron. In our tests such counts followed large changes of a gradient, but not always those of about 10%.", "At Sr, Zn1, Zn2 and Ge, a coarser mesh of k-points may change the gradient by up to a quarter, or by 0.04 × 10²¹ V/m² where it is small.", "Where the asymmetry is near 1, Vzz's sign and axis say little."]}, "run_times": {"this_property": ["r²SCAN single point with electric field gradients, 2 runs (10 atoms): 12 s (968 k-points) and 14 s (1,960 k-points) on 16 vCPUs (AMD EPYC).", "r²SCAN single point (10 atoms, 432 k-points): 30 s on 4 vCPUs (AMD EPYC).", "Together these used 8.9 vCPU-minutes."]}}